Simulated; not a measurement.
{"formula": "MgPdAg", "space_group": "Cm", "property": "plasma frequency and Fermi velocity", "method": {"name": "r²SCAN", "program": "The DFT code and BoltzTraP2 26.3.1", "known_error": "In our tests on 28 metals, its plasma frequencies missed the measured ones by 13% in the median and were mostly too high, most of all in the magnets Fe and FeSn, at 1.7 and 2.6 times the measured."}, "notes": ["BoltzTraP2 interpolated the bands from 1700 irreducible k-points. The sums over the Fermi surface are at 300 K, without spin–orbit coupling. The plasma frequency is Drude's, unscreened. All electrons are taken to have one mean free path λ, which isn't calculated. Correlations that make electrons heavier are left out."], "structure": {"cell": {"a": 8.65, "b": 4.118, "c": 5.643, "beta": 103.48}, "sites": [["Mg", "2a", 0, 0, 0], ["Mg", "2a", 0.3163, 0, 0.6504], ["Pd", "2a", 0.329, 0, 0.1426], ["Pd", "2a", 0.6564, 0, 0.8189], ["Ag", "2a", 0.6596, 0, 0.3176], ["Ag", "2a", 0.9878, 0, 0.492]], "relaxed_in": "r²SCAN", "starting_structure": "a calculated one from the Open Quantum Materials Database"}, "values": {"plasma_frequency_eV": 6.46, "rms_fermi_velocity_1e5_m_per_s": 10.7, "resistivity_times_mean_free_path_1e-16_ohm_m2": 13.1, "lowest_plasma_frequency_eV": 4.99, "highest_plasma_frequency_eV": 7.83, "resistivity_times_mean_free_path_along_best_axis_1e-16_ohm_m2": 9.41, "resistivity_times_mean_free_path_along_worst_axis_1e-16_ohm_m2": 20.1}, "ground_state": {"method": "r²SCAN", "program": "dft", "energy_above_hull_meV_per_atom": 60, "magnetic_order": "none"}, "notes_on_the_results": {"notes": ["The plasma frequency is 7.83 eV at 10° from a, 6.25 along b and 4.99 at 10° from the normal to the ab plane, with a root mean square of 6.46. On their own k-mesh, these sums have 0.23 states per eV and atom at the Fermi level.", "The resistivity times λ is 9.41 × 10⁻¹⁶ Ω m² at 10° from a, 13.8 along b and 20.1 at 10° from the normal to the ab plane, with a harmonic mean of 13.1."]}, "run_times": {"this_property": ["r²SCAN single point with band energies (6 atoms, 480 k-points, bands at 224 k-points): 35 s on 4 vCPUs (AMD EPYC).", "r²SCAN single point with band energies, 5 runs (6 atoms, 480 k-points): from 11 s (bands at 320 k-points) to 24 s (bands at 850 k-points) on 16 vCPUs (AMD EPYC), summing to 89 s.", "BoltzTraP2, band interpolation and Boltzmann transport, 3 runs (6 atoms, 5 bands): from 13 s (578 irreducible k-points) to 20 s (1,700 irreducible k-points) on 4 vCPUs (AMD EPYC), summing to 47 s.", "Together these used 29 vCPU-minutes."]}}